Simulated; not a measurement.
{"formula": "Ca3Au2Sn2", "space_group": "C2/m", "property": "relaxed structure and formation energy", "method": {"name": "r²SCAN", "program": "dft", "known_error": "On alloys and other crystals with few anions or none in our tests, it missed measured formation enthalpies by 0.05 eV per atom and volumes by 1.5% on average. Its competing phases and elements may have used any of our builds. Put on one zero, their energies agreed within 0.13 meV per atom in nine of ten, but about one magnetic run in fifty ended in another state."}, "notes": ["A learned potential took the relaxation's first steps, and DFT finished it. No distortion of lower symmetry was looked for, except any that an order of spins or orbitals brings, so the crystal may be unstable against one.", "The values with spin–orbit coupling rest on a further run, with no atom moved. All the others leave it out.", "The hull is built from a list of measured and predicted phases of these elements, in the same method. Most of those were relaxed by a learned potential and then loosely by DFT, which in a few left the potential's cell as it was.", "In our tests the cohesive energies of 22 transition metals missed by 0.4 eV per atom on average, and a compound carries its elements' errors in proportion.", "The states at the Fermi level are averaged over about 0.1 eV.", "A label such as Ca1 counts that element's sites, in the structure's order.", "The formation energy is relative to fcc Ca, fcc Au and grey Sn.", "Our list of phases has no other structure of this formula, so none was compared.", "r²SCAN puts grey tin, the reference for Sn, about 0.1 eV per atom too far below white tin, the metal (against the real difference in Mehl et al., arXiv:2010.07168). So a metal's formation energy can be about 0.1 eV too high for each Sn atom, as our fit to measured intermetallics also finds, with a wide scatter. That changes its energy above the hull only where elemental Sn is a competing phase."], "structure": {"cell": {"a": 11.4, "b": 4.549, "c": 7.641, "beta": 107.49}, "sites": [["Ca", "2a", 0, 0, 0], ["Ca", "4i", 0.1716, 0, 0.6532], ["Au", "4i", 0.3203, 0, 0.0686], ["Sn", "4i", 0.4542, 0, 0.6575]], "relaxed_in": "r²SCAN", "before_relaxation": {"source": "a calculated one from the Alexandria database", "space_group": "C2/m", "cell": {"a": 11.435, "b": 4.586, "c": 7.65, "beta": 107}, "sites": [["Ca", "2a", 0, 0, 0], ["Ca", "4i", 0.1701, 0, 0.652], ["Au", "4i", 0.3217, 0, 0.0674], ["Sn", "4i", 0.4528, 0, 0.6586]]}}, "values": {"formation_energy_eV_per_atom": -0.766, "energy_above_hull_meV_per_atom": 40, "cohesive_energy_eV_per_atom": 3.57, "band_gap_eV": 0.0, "states_at_fermi_level_per_eV_per_atom": 0.3, "unenhanced_sommerfeld_coefficient_mJ_per_K2_per_mol_of_atoms": 0.71, "density_g_per_cm3": 6.6, "volume_Å3_per_atom": 26.99, "magnetic_order": "none", "formation_energy_with_spin_orbit_eV_per_atom": -0.771, "band_gap_with_spin_orbit_eV": 0.0, "states_at_fermi_level_with_spin_orbit_per_eV_per_atom": 0.3, "dimensions_of_bonding": 3, "is_polar": false, "nearest_neighbours_Å": {"Au–Sn": 2.78, "Ca–Au": 3.1}, "neighbours": {"Ca1": "6 Au (4 at 3.21 and 2 at 3.53 Å), 4 Sn at 3.39 Å and 2 Ca at 3.74 Å", "Ca2": "3 Au (2 at 3.10 and 1 at 3.12 Å), 5 Sn (1 at 3.21, 2 at 3.29 and 2 at 3.37 Å) and 1 Ca at 3.74 Å", "Au": "1 Sn at 2.78 Å, 2 Au at 2.80 Å and 6 Ca at 3.10 to 3.53 Å", "Sn": "1 Au at 2.78 Å, 1 Sn at 2.90 Å and 7 Ca at 3.21 to 3.39 Å"}, "lowest_mixture_of_other_formulas": [{"formula": "Ca3Au3Sn", "space_group": "Pnma", "share_of_atoms": 0.5, "formation_energy_eV_per_atom": -0.839, "structure_is_by_analogy": true}, {"formula": "Ca3AuSn3", "space_group": "C2/m", "share_of_atoms": 0.5, "formation_energy_eV_per_atom": -0.772, "structure_is_from": "Alexandria"}], "energy_above_that_mixture_meV_per_atom": 40}, "notes_on_the_results": {"notes": ["The relaxed crystal is itself among the listed phases, one from Alexandria.", "No moments survive from a start with parallel spins."]}, "run_times": {"relaxation_and_ground_state": ["The learned potential PET-MAD, first guess at the structure, which DFT may not use (7 atoms): 12 s on 4 vCPUs (AMD EPYC).", "r²SCAN single point, 3 runs (7 atoms): from 15 s (192 k-points, light settings) to 24 s (192 k-points, spin-polarised, light settings) on 4 vCPUs (AMD EPYC), summing to 55 s.", "r²SCAN single point (7 atoms, 576 k-points): 13 s on 16 vCPUs (AMD EPYC).", "r²SCAN relaxation (7 atoms, 240 k-points, 6 steps): 14 s on 16 vCPUs (AMD EPYC).", "r²SCAN single point with band energies (7 atoms, 240 k-points, bands at 348 k-points): 19 s on 16 vCPUs (AMD EPYC).", "r²SCAN single point with density of states (7 atoms, 108 k-points, 864-point k-mesh for the density of states): 11 s on 16 vCPUs (AMD EPYC).", "r²SCAN+SOC single point with density of states (7 atoms, 108 k-points, 864-point k-mesh for the density of states): 40 s on 16 vCPUs (AMD EPYC).", "Together these used 30 vCPU-minutes."]}}